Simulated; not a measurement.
{"formula": "Cs2MnV2O6Br2", "space_group": "Cmm2", "property": "surface energy and band edges", "of": {"face": "(0 1 0)", "termination": "half a plane of MnBr2, with O at 2.00 Å beneath it as cut"}, "method": {"name": "r²SCAN+U (U = 1.7 eV on Mn and 1 eV on V) on a slab", "program": "dft"}, "notes": ["The cut leaves half of one plane on each side, and a face that ends in a whole plane can have very different values.", "The cut breaks 12.3 Cs–Br (3.62 to 3.85 Å), 6.2 Mn–Br (2.64 to 2.84 Å) and 3.1 Mn–O (2.03 Å) bonds per nm², for the two new faces together.", "With a U, the d or f electrons at a face may have several states, and no other was sought.", "The slab is bare and stoichiometric. A learned potential (PET-OMat) chose its cut and starting positions, from which r²SCAN+U relaxed it, with its middle held.", "The remaining notes are on the crystal's structure and ground state.", "In our tests on oxides of divalent Mn or Ni, the gap in r²SCAN with a U was mostly too narrow, by up to 1.8 eV.", "r²SCAN+U can choose the wrong magnetic order, or give one to a crystal that really has none."], "caution": "Some of these results are doubtful; see the notes after them.", "values": {"surface_energy_J_per_m2": null, "ionisation_energy_eV": null, "electron_affinity_eV": null}, "structure": {"cell": {"a": 5.671, "b": 17.862, "c": 5.724}, "sites": [["Cs", "4e", 0, 0.3656, 0], ["Mn", "2a", 0, 0, 0.467], ["V", "4e", 0, 0.1999, 0.4943], ["O", "4c", 0.25, 0.25, 0.3833], ["O", "4e", 0, 0.1117, 0.3972], ["O", "4e", 0, 0.2018, 0.7769], ["Br", "2a", 0, 0, 0.9275], ["Br", "2b", 0, 0.5, 0.4745]], "relaxed_in": "r²SCAN+U (U = 1.7 eV on Mn and 1 eV on V)", "starting_structure": "a calculated one from the Materials Project", "slab": {"atoms": 52, "thickness_A": 17.9, "surface_cell": {"a": 8.06, "b": 8.06, "gamma": 90.5}}}, "ground_state": {"method": "r²SCAN+U", "program": "dft", "energy_above_hull_meV_per_atom": 11, "magnetic_order": "antiferromagnetic"}, "notes_on_the_results": {"notes": ["Those differ slightly, which adds to the error of any difference between the runs, and can by itself fail a check.", "More than 3.5 Å below the face, neighbouring atoms move 0.9 Å against each other as the slab relaxes, so it may no longer be a piece of this crystal. So its figures are unreliable, and none is given as a value."], "on_the_method": {"known_error": "None applies, since it gives no value."}}, "run_times": {"this_property": ["The learned potential PET-OMat, first guess at the structure, which DFT may not use (26 atoms): 14 s on 4 vCPUs (Intel Xeon).", "The learned potential PET-OMat, screening and relaxations of candidate slabs, 8 runs: from 6 s (at most 96 atoms) to 6.6 min (at most 96 atoms, 8 faces) on 16 vCPUs, summing to 25 min.", "r²SCAN+U single point, 19 runs (spin-polarised): from 14 s (26 atoms, 30 k-points) to 10 min (156 atoms, 4 k-points, cell with vacuum) on 16 vCPUs, summing to 59 min.", "r²SCAN+U single point, 4 runs (spin-polarised, cell with vacuum): from 11 min (130 atoms, 25 k-points) to 30 min (156 atoms, 20 k-points) on 32 vCPUs (Intel Xeon), summing to 89 min.", "r²SCAN+U relaxation in a fixed cell, 3 runs (4 k-points, spin-polarised, cell with vacuum): from 2.6 min (52 atoms, 13 steps) to 4.5 min (52 atoms, 15 steps) on 16 vCPUs (Intel Xeon), summing to 11 min.", "r²SCAN+U single point with band energies (78 atoms, 9 k-points, bands at 20 k-points, spin-polarised, cell with vacuum): 3.7 min on 16 vCPUs (Intel Xeon).", "r²SCAN+U single point with band energies (26 atoms, 12 k-points, bands at 1 k-point, spin-polarised): 15 s on 4 vCPUs (AMD EPYC).", "HSE06 single point with band energies (26 atoms, 12 k-points, bands at 3 k-points, spin-polarised): 2.1 min on 16 vCPUs (Intel Xeon).", "HSE06 single point (52 atoms, 4 k-points, spin-polarised, cell with vacuum): 2.9 min on 16 vCPUs (Intel Xeon).", "r²SCAN+U single point, with its SCF unconverged (78 atoms, 6 k-points, spin-polarised, cell with vacuum): 20 min on 16 vCPUs (Intel Xeon).", "r²SCAN+U single point, 4 runs (78 atoms, spin-polarised, cell with vacuum): from 10 min (6 k-points) to 74 min (30 k-points) on 32 vCPUs (Intel Xeon), summing to 2.8 h.", "Together these used 171 vCPU-hours.", "These runs were for 9 cuts of its faces together."]}}